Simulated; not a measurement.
{"formula": "Sc2IrO6", "space_group": "P4_2/mnm", "property": "thermal expansion", "method": {"name": "the quasi-harmonic approximation to first order (Grüneisen's relation), by finite displacements in r²SCAN", "program": "The DFT code for the forces and stresses, with our own scripts for the phonons and their sums", "known_error": "In our test of r²SCAN on 31 insulators without moments, mostly simple and all bonded in three dimensions, the mean coefficient near 300 K was typically 9% from the measured one, and nine in ten were within 20%, while the seven whose axes were compared, all uniaxial, were typically 1 × 10⁻⁶/K off along an axis and 4 at worst, which a crystal that expands more may exceed."}, "notes": ["The phonons are frozen waves at 2 special wavevectors, in supercells of up to 72 atoms, with the crystal pulled and pushed by up to 0.8%.", "The modes and the stiffness are kept as at 0 K, so above 300 K a real crystal's coefficient usually rises further than these do.", "The full quasi-harmonic approximation, which lets the crystal soften as it swells and here, as a simplification, takes each frequency as a straight line in the strain, tends to overshoot in insulators.", "The listed modes are at the volume of 0 K, and their Grüneisen parameters are for pressure from all sides. A single mode's is less sure than a group's, above all at a low frequency.", "Left out are defects, melting and other changes of phase, and any anharmonicity beyond the modes' shift with strain.", "The spins are held in their order of 0 K at every temperature, so the change of volume as that order is lost, as in Invar, is left out too, as is their heat capacity.", "Heat's excitation of an ion's low-lying d or f levels isn't calculated, so where such levels are unequally filled the axes can be far off.", "A mean coefficient is over the directions, and at one temperature unless a range is named. The bulk moduli are Reuss's bound. Those at 0 and 300 K are the static lattice's at those temperatures' volumes, so they have only the softening that comes from swelling. The modes are grouped by frequency, and their Grüneisen parameters are weighted by heat capacity. Those, the thermal pressures and any compliances are at the volume of 0 K with zero-point motion, and the mean coefficient is the thermal pressure over three times the modulus there.", "Wavevectors q are in the reciprocal axes of the conventional cell.", "The values leave out spin–orbit coupling.", "The remaining notes are on the crystal's structure and ground state.", "The ground state's band edges weren't searched for again with spin–orbit coupling, so its gap with that may be too wide. The ground state's two gaps alone don't show whether spin–orbit coupling has inverted the bands.", "The magnetic orders were compared without spin–orbit coupling, which is strong on Ir, and can change which is lowest.", "r²SCAN can choose the wrong magnetic order, or give one to a crystal that really has none."], "caution": "Some of these results are doubtful; see the notes after them.", "structure": {"cell": {"a": 4.741, "c": 9.351}, "sites": [["Sc", "4e", 0, 0, 0.3332], ["Ir", "2a", 0, 0, 0], ["O", "4f", 0.2887, 0.2887, 0], ["O", "8j", 0.3097, 0.3097, 0.3467]], "relaxed_in": "r²SCAN", "starting_structure": "a calculated one from the Alexandria database"}, "values": {"mean_linear_expansion_at_300_K_1e-6_per_K": 4.3, "expansion_by_axis_at_300_K_1e-6_per_K": {"a": 3.0, "b": 3.0, "c": 7.0}, "thermal_pressure_by_axis_at_300_K_MPa_per_K": {"a": 2.2, "b": 2.2, "c": 3.4}, "compliances_at_0_K_per_TPa": {"S11 + S12": 3.13, "S13": -1.1, "S33": 3.44}, "mean_linear_expansion_by_temperature_1e-6_per_K": {"100 K": 0.7, "200 K": 2.9, "300 K": 4.3, "400 K": 5.1, "500 K": 5.5, "700 K": 5.9, "1000 K": 6.2, "1300 K": 6.3}, "mean_linear_expansion_from_300_to_1000_K_1e-6_per_K": 5.7, "fully_quasi_harmonic_expansion_at_300_K_1e-6_per_K": 4.4, "mean_gruneisen_parameter_at_300_K": 0.92, "mean_frequency_by_third_of_the_modes_cm-1": {"lowest": 175, "middle": 350, "highest": 582}, "gruneisen_parameter_by_third_of_the_modes": {"lowest": 0.3, "middle": 1.2, "highest": 1.6}, "part_of_mean_expansion_by_third_of_the_modes_1e-6_per_K": {"lowest": 0.5, "middle": 2.0, "highest": 1.8}, "thermal_pressure_at_300_K_MPa_per_K": 2.5, "zero_point_swelling_percent_of_volume": 0.64, "volume_at_300_K_Å3_per_atom": 11.77, "density_at_300_K_g_per_cm3": 5.93, "static_bulk_modulus_GPa": 194, "bulk_modulus_at_0_K_GPa": 189, "bulk_modulus_at_300_K_GPa": 188, "heat_capacity_at_constant_pressure_at_300_K_J_per_K_mol_atoms": 19.0, "specific_heat_at_300_K_J_per_g_K": 0.452, "calculated_wavevectors": [{"at": "q = (1/4, 1/4, 1/2)", "percent_of_zone": 50.0, "modes_as_cm-1_and_gruneisen_parameter": [[77, -0.9], [81, -0.3], [110, 0.1], [121, 0.6], [135, -1.7], [143, 0.5], [148, 0.8], [166, -2.3], [170, -1.16], [183, 0.51], [191, 1.36], [200, -0.21], [202, 1.65], [220, 2.19], [244, 2.29], [244, 0.73], [253, 0.27], [257, 0.76], [268, 2.47], [282, -0.3], [282, 1.99], [289, -0.32], [290, 2.19], [326, 0.37], [326, 0.03], [331, 1.16], [351, 1.12], [365, 2.03], [367, 0.88], [372, 1.06], [377, 0.65], [388, 2.33], [413, 1.59], [416, 1.58], [418, 1.37], [435, 1.88], [440, 1.65], [442, 1.33], [461, 1.58], [466, 1.68], [497, 1.37], [505, 1.39], [523, 2.57], [556, 1.34], [562, 2.33], [578, 1.61], [582, 1.87], [623, 1.54], [656, 1.5], [685, 1.46], [693, 1.44], [718, 1.31], [740, 1.37], [753, 1.3]]}, {"at": "q = (1/4, 1/4, 1/2)", "percent_of_zone": 50.0, "modes_as_cm-1_and_gruneisen_parameter": [[78, -0.9], [81, -0.3], [110, 0.1], [121, 0.6], [134, -1.8], [143, 0.5], [149, 0.8], [167, -2.2], [169, -1.3], [183, 0.52], [190, 1.35], [201, -0.17], [202, 1.67], [219, 2.26], [245, 2.23], [245, 0.72], [250, 0.28], [257, 0.77], [270, 2.35], [282, 1.98], [284, -0.18], [288, 2.14], [288, -0.29], [326, 0.37], [326, 0.02], [330, 1.15], [350, 1.07], [368, 0.94], [368, 1.64], [371, 1.49], [377, 0.96], [387, 2.06], [414, 1.41], [416, 1.72], [419, 1.37], [436, 1.88], [438, 1.64], [441, 1.33], [457, 1.59], [466, 1.65], [498, 1.35], [505, 1.39], [521, 2.57], [554, 1.35], [563, 2.33], [579, 1.63], [582, 1.87], [623, 1.52], [655, 1.49], [686, 1.48], [694, 1.44], [718, 1.31], [740, 1.36], [754, 1.3]]}]}, "ground_state": {"method": "r²SCAN", "program": "dft", "energy_above_hull_meV_per_atom": 47, "magnetic_order": "antiferromagnetic"}, "notes_on_the_results": {"notes": ["The wavevectors were chosen by the learned potential PET-OMat, which gives 4.5 × 10⁻⁶/K for the mean coefficient at 300 K, on a structure that the potential relaxed and DFT didn't.", "Modes with a negative Grüneisen parameter, which the crystal has, can vary much over the zone, and no finer set could be had, so how much is missed by sampling so few wavevectors isn't known.", "The Grüneisen parameter of each group of modes may be off by 0.4 or more.", "Modes with a negative Grüneisen parameter cancel 15% of what the rest adds to the mean coefficient.", "In DFT the crystal has no imaginary mode at the wavevectors that were calculated for these numbers, near the volume that zero-point motion gives it. It is stable throughout the zone in the learned potential PET-OMat, on a structure that the potential relaxed and DFT didn't.", "A wavevector is listed more than once where its magnetic state makes waves of that name unlike.", "A separate calculation of its harmonic spectrum, by frozen waves, found no imaginary mode at its own wavevectors.", "The remaining notes are on the crystal's structure and ground state.", "Without a U, the gap in r²SCAN of a compound with moments on an open d shell can be several times too narrow."]}, "run_times": {"this_property": ["The learned potential PET-OMat, relaxation, and quasi-harmonic phonons in supercells (18-atom unit cell): 2.6 min on 4 vCPUs (AMD EPYC).", "r²SCAN single point, 100 runs (spin-polarised): from 13 s (36 atoms, 144 k-points) to 9.4 min (72 atoms, 72 k-points) on 16 vCPUs, summing to 4.4 h.", "Together these used 70 vCPU-hours."]}}